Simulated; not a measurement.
{"formula": "SrZnO2", "space_group": "P3_121", "property": "band gap under pressure", "method": {"name": "r²SCAN, from cells of slightly less and more volume with the shape and atoms relaxed, at 0 K", "program": "dft", "known_error": "In our tests of r²SCAN on nine mostly stiff crystals without moments, the gap's dE/d ln V was on average 1.0 eV from the measured one and its dE/dP 7 meV per GPa, though a soft crystal's error per GPa can be many times that."}, "notes": ["The remaining notes are on the crystal's structure and ground state.", "The gap in r²SCAN is typically 20 to 30% too narrow, by our tests."], "values": {"gap_slope_with_pressure_meV_per_GPa": 37.4, "gap_slope_with_log_volume_eV": -3.81, "least_direct_gap_slope_with_log_volume_eV": -3.78, "hydrostatic_bulk_modulus_GPa": 102}, "structure": {"cell": {"a": 5.681, "c": 6.517}, "sites": [["Sr", "3a", 0.3485, 0, "1/3"], ["Zn", "3b", 0.4061, 0, "5/6"], ["O", "6c", 0.0986, 0.6866, 0.9464]], "relaxed_in": "r²SCAN", "starting_structure": "a calculated one from the Alexandria database"}, "ground_state": {"method": "r²SCAN", "program": "dft", "energy_above_hull_meV_per_atom": 27, "band_gap_eV": 2.74, "magnetic_order": "none"}, "notes_on_the_results": {"notes": ["With 2% less and more volume (steps of 0.02 in ln V), and the shape and atoms relaxed, the pressure changes by +2.13 and −1.95 GPa, which is a bulk modulus of 102 GPa. Each 1% of volume changes a by 0.28% and c by 0.44%.", "The r²SCAN gap changes by +76 meV when squeezed and by −76 meV when stretched, so dE/d ln V is −3.81 eV and dE/dP is 37.4 meV per GPa.", "The least direct gap changes by +76 meV when squeezed and by −75 meV when stretched, so its dE/d ln V is −3.78 eV and its dE/dP is 37.1 meV per GPa.", "The remaining notes are on the crystal's structure and ground state.", "The crystal lies 27 meV per atom above another structure of this formula, a measured one (COD 1540012) in space group Pnma."]}, "run_times": {"this_property": ["r²SCAN relaxation in a fixed cell, 5 runs (12 atoms, 288 k-points): from 10 s (2 steps) to 14 s (4 steps) on 16 vCPUs (AMD EPYC), summing to 58 s.", "r²SCAN single point with band energies, 3 runs (12 atoms, 4×4×4 k-mesh, bands at 51 k-points): 23 to 24 s each on 4 vCPUs (AMD EPYC), summing to 70 s.", "Together these used 20 vCPU-minutes."]}}